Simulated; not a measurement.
{"formula": "KV4O8", "space_group": "C2/m", "property": "effective masses", "method": {"name": "r²SCAN+U without spin–orbit coupling or phonons, as the bare bands' conductivity masses, averaged over each edge's carriers at 300 K", "program": "The DFT code and BoltzTraP2 26.3.1"}, "notes": ["A carrier's mass is the harmonic mean over directions.", "The distance to the next band is the least at one k-point, among the states within 0.1 eV of the edge.", "A density-of-states mass is that of one band with both spins which would hold as many carriers.", "The moments are held in their order, which a real crystal may have lost at 300 K. Another order, even of nearly the same energy, can halve or double a heavy mass.", "These masses can depend strongly on the U, and with the same U two codes differed by a quarter in one of our tests. Real carriers in such a crystal may hop as small polarons, which are left out.", "Coordinates of k are in the reciprocal axes of the conventional cell.", "The remaining notes are on the crystal's structure and ground state.", "In our tests on oxides, the gap in r²SCAN with a U missed measured ones by 0.5 eV on average, and was about as often too wide as too narrow.", "r²SCAN+U can choose the wrong magnetic order, or give one to a crystal that really has none.", "With a U, an order of the d orbitals can distort a crystal far more than it really does."], "caution": "Some of these results are doubtful; see the notes after them.", "values": {"electron_mass_mₑ": 3.7, "electron_masses_by_direction_mₑ": {"along b": 2.3, "along a": 3.0, "along c": 26}, "electron_density_of_states_mass_mₑ": 2.1, "effective_density_of_conduction_states_at_300_K_per_cm3": 7.5e+19, "conduction_bottom_at": "zone-boundary point k = (1, 0, 0)", "distance_to_the_next_conduction_band_of_its_spin_eV": 0.14, "distance_to_the_conduction_bottom_of_the_other_spin_eV": 0.94, "hole_mass_mₑ": 5.8, "hole_masses_by_direction_mₑ": {"along b": 2.8, "at 14° from the normal to the ab plane": 7.0, "at 14° from a": 44}, "hole_density_of_states_mass_mₑ": 4.7, "effective_density_of_valence_states_at_300_K_per_cm3": 2.5e+20, "valence_top_at": "near k = (1, 0.3, −0.5)", "distance_to_the_next_valence_band_of_its_spin_eV": 0.01, "distance_to_the_valence_top_of_the_other_spin_eV": 2.07}, "structure": {"cell": {"a": 13.9, "b": 3.031, "c": 13.841, "beta": 91.01}, "sites": [["K", "2a", 0, 0, 0], ["K", "2d", 0, 0.5, 0.5], ["V", "4i", 0.0867, 0, 0.2485], ["V", "4i", 0.2545, 0, 0.908], ["V", "4i", 0.2559, 0, 0.5919], ["V", "4i", 0.4055, 0, 0.2539], ["O", "4i", 0.0297, 0, 0.6777], ["O", "4i", 0.1571, 0, 0.814], ["O", "4i", 0.1773, 0, 0.1423], ["O", "4i", 0.1784, 0, 0.4774], ["O", "4i", 0.3134, 0, 0.3526], ["O", "4i", 0.3194, 0, 0.0251], ["O", "4i", 0.3509, 0, 0.6851], ["O", "4i", 0.4875, 0, 0.8211]], "relaxed_in": "r²SCAN+U (U = 1 eV on V)", "starting_structure": "a calculated one from the Materials Project"}, "ground_state": {"method": "r²SCAN+U", "program": "dft", "energy_above_hull_meV_per_atom": 2, "magnetic_order": "ferromagnetic"}, "notes_on_the_results": {"notes": ["The gap of these bands, 0.31 eV, is well under HSE06's, 1.33, but HSE06 can overstate the gaps of such compounds, so either may be the nearer.", "The real crystal may be a metal, without these band edges.", "The remaining notes are on the crystal's structure and ground state.", "The crystal's relaxation began in space group I4/m with 13 atoms in the primitive cell, and didn't keep that symmetry."], "on_the_method": {"known_error": "We have no test on magnets or on bands as narrow as its electrons' and holes', whose masses depend strongly on the functional and the U, and whose real carriers often hop as small polarons."}}, "run_times": {"this_property": ["r²SCAN+U single point with band energies, 6 runs (26 atoms, 144 k-points, spin-polarised): from 23 s (bands at 1 k-point) to 80 s (bands at 289 k-points) on 16 vCPUs (AMD EPYC), summing to 5.2 min.", "BoltzTraP2, band interpolation and Boltzmann transport (26 atoms, 10 bands, 312 irreducible k-points): 5 s on 4 vCPUs (AMD EPYC).", "Together these used 83 vCPU-minutes."]}}